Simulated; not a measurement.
{"formula": "V3W(PO4)6", "space_group": "P1", "property": "dielectric response", "method": {"name": "r²SCAN+U (U = 1 eV on V and 3 eV on W) finite displacements for the vibrations and the Born charges, by forces and Berry phases, and HSE06 perturbation theory for the electronic permittivity, at 0 K, in its magnetic order", "program": "dft", "known_error": "In our tests of this method on magnetic insulators in which HSE06 gave a value, most of them with a U, the electronic permittivity was typically 5% from the measured one (12 crystals, whose mean errors reached 10%), and the static one typically 7% (15, many measured at room temperature, whose mean errors reached 21%)."}, "notes": ["Perturbation theory here doesn't take r²SCAN with spin, so the electronic permittivity is HSE06's, on the same structure.", "The indices and the reflectance, at normal incidence, hold well below the gap and above the vibrations, and the polarisability is by Clausius and Mossotti's relation. A single permittivity is a mean over directions, and the single index and the reflectance follow from the mean electronic permittivity. The principal indices are listed lowest first, and the birefringence is their spread.", "Tensors have x along a and y in the plane of a and b, and a Born tensor is that of the atom at its site's listed position, with a row for each direction of the field. An element's sites are numbered in the structure's order.", "The listed frequencies are harmonic, at Γ and transverse, with each degenerate set given once. Stability away from Γ wasn't calculated.", "The static permittivity is for a cell that keeps its shape, so it leaves out any part from a piezoelectric strain.", "The values leave out spin–orbit coupling.", "The remaining notes are on the crystal's structure and ground state.", "r²SCAN+U can choose the wrong magnetic order, or give one to a crystal that really has none.", "A U can give moments to a compound with one d electron that really has none, as it does the metal SrVO₃, and VO₂, whose ions really pair.", "With a U, an order of the d orbitals can distort a crystal far more than it really does."], "caution": "Some of these results are doubtful; see the notes after them.", "structure": {"cell": {"a": 8.383, "b": 8.405, "c": 8.706, "alpha": 90.58, "beta": 118.34, "gamma": 119.71}, "sites": [["V", "1a", 0, 0, 0], ["V", "1a", 0.0002, 0.4972, 0.5109], ["V", "1a", 0.5724, 0.28, 0.8621], ["W", "1a", 0.567, 0.7779, 0.3551], ["P", "1a", 0.0553, 0.3837, 0.1762], ["P", "1a", 0.0745, 0.1786, 0.691], ["P", "1a", 0.5014, 0.8866, 0.6927], ["P", "1a", 0.5037, 0.1099, 0.1779], ["P", "1a", 0.7863, 0.6042, 0.6864], ["P", "1a", 0.7931, 0.669, 0.1845], ["O", "1a", 0.0403, 0.1968, 0.1594], ["O", "1a", 0.0422, 0.1622, 0.8493], ["O", "1a", 0.0665, 0.4393, 0.35], ["O", "1a", 0.105, 0.3639, 0.6552], ["O", "1a", 0.26, 0.1659, 0.7202], ["O", "1a", 0.2818, 0.5495, 0.2097], ["O", "1a", 0.2929, 0.7285, 0.6717], ["O", "1a", 0.296, 0.0961, 0.1346], ["O", "1a", 0.4697, 0.9144, 0.2101], ["O", "1a", 0.4931, 0.8403, 0.5139], ["O", "1a", 0.5308, 0.0825, 0.7154], ["O", "1a", 0.534, 0.1202, 0.02], ["O", "1a", 0.6167, 0.446, 0.7135], ["O", "1a", 0.6269, 0.4756, 0.0274], ["O", "1a", 0.6432, 0.7212, 0.2014], ["O", "1a", 0.6523, 0.634, 0.5023], ["O", "1a", 0.6971, 0.8971, 0.8531], ["O", "1a", 0.699, 0.2684, 0.3568], ["O", "1a", 0.8569, 0.0033, 0.5124], ["O", "1a", 0.8855, 0.3908, 0.0074], ["O", "1a", 0.917, 0.5434, 0.6575], ["O", "1a", 0.9239, 0.6537, 0.369], ["O", "1a", 0.941, 0.8303, 0.1441], ["O", "1a", 0.948, 0.7963, 0.8371]], "relaxed_in": "r²SCAN+U (U = 1 eV on V and 3 eV on W)", "starting_structure": "a calculated one from the Materials Project"}, "values": {"static_permittivity": 13.5, "electronic_permittivity": 3.6, "ionic_permittivity": 9.87, "refractive_index": 1.9, "principal_refractive_indices": [1.869, 1.892, 1.931], "birefringence": 0.061, "reflectance_below_the_gap": 0.096, "electronic_polarisability_Å3_per_formula_unit": 49.2, "static_permittivity_tensor": [[16.2, -1.1, -0.6], [-1.1, 11.9, 0.7], [-0.6, 0.7, 12.4]], "electronic_permittivity_tensor": [[3.7, -0.05, -0.03], [-0.05, 3.59, 0.03], [-0.03, 0.03, 3.51]], "born_charges_e": [{"site": "V1", "mean": 5.87, "tensor": [[6.41, 0.83, 0.48], [-0.72, 5.41, -0.25], [0.45, 0.23, 5.79]]}, {"site": "V2", "mean": 6.06, "tensor": [[6.51, 0.29, -0.75], [-0.37, 5.71, 0.17], [-0.34, -0.13, 5.96]]}, {"site": "V3", "mean": 6.06, "tensor": [[6.32, 0.37, -0.43], [-0.97, 5.95, 0.57], [-0.25, 0.16, 5.91]]}, {"site": "W", "mean": 8.1, "tensor": [[8.16, 0.17, 0.15], [-0.51, 8.1, 0.18], [-0.18, -0.17, 8.03]]}, {"site": "P1", "mean": 5.12, "tensor": [[5.59, -0.34, -0.33], [0.8, 4.86, 0.53], [0.03, 1.72, 4.92]]}, {"site": "P2", "mean": 5.05, "tensor": [[4.99, -0.32, 0.8], [0.95, 5.4, 0.06], [1.06, -0.95, 4.75]]}, {"site": "P3", "mean": 5.29, "tensor": [[6.09, -1.08, -0.17], [0.05, 4.91, 0.57], [-0.04, 1.86, 4.89]]}, {"site": "P4", "mean": 5.01, "tensor": [[5.41, -0.49, 0.86], [0.7, 5.18, -0.35], [1.48, -1.35, 4.44]]}, {"site": "P5", "mean": 5.05, "tensor": [[5.31, -0.95, -0.12], [0.04, 5.28, -0.84], [-1.74, -0.59, 4.56]]}, {"site": "P6", "mean": 4.93, "tensor": [[5.02, -0.84, -0.54], [0.04, 5.18, -0.27], [-1.86, 0.02, 4.6]]}, {"site": "O1", "mean": -2.26, "tensor": [[-2.3, 1.51, 0.73], [1.15, -2.77, -0.95], [0.99, -1.6, -1.72]]}, {"site": "O2", "mean": -2.11, "tensor": [[-1.49, -0.51, 0.47], [-0.7, -2.23, 1.42], [0.73, 1.25, -2.61]]}, {"site": "O3", "mean": -2.48, "tensor": [[-3.28, -0.02, 2.16], [-0.32, -1.13, 0.19], [1.74, -0.21, -3.02]]}, {"site": "O4", "mean": -2.39, "tensor": [[-1.57, 1.06, -0.47], [0.99, -3.86, 1.09], [-0.82, 1.66, -1.74]]}, {"site": "O5", "mean": -2.39, "tensor": [[-4.33, -0.19, -1.3], [-0.52, -1.17, -0.26], [-1.65, -0.14, -1.68]]}, {"site": "O6", "mean": -2.65, "tensor": [[-2.59, -1.94, -1.07], [-1.72, -3.36, -1.35], [-1.04, -1.68, -1.99]]}, {"site": "O7", "mean": -2.3, "tensor": [[-2.31, -1.36, -0.64], [-1.27, -2.85, -1.14], [-0.84, -1.51, -1.73]]}, {"site": "O8", "mean": -2.61, "tensor": [[-4.56, -0.46, -1.58], [-0.38, -1.3, -0.19], [-2.13, -0.17, -1.98]]}, {"site": "O9", "mean": -2.63, "tensor": [[-1.74, 1.4, -0.76], [1.33, -4.12, 1.57], [-1.04, 1.99, -2.02]]}, {"site": "O10", "mean": -2.5, "tensor": [[-3.35, 0.08, 2.04], [0.02, -1.07, -0.13], [1.98, -0.16, -3.09]]}, {"site": "O11", "mean": -2.68, "tensor": [[-2.82, 2.08, 1.24], [1.67, -3.2, -1.1], [1.12, -1.64, -2.03]]}, {"site": "O12", "mean": -2.12, "tensor": [[-1.76, -0.51, 0.56], [-0.83, -2.33, 1.3], [0.6, 1.13, -2.27]]}, {"site": "O13", "mean": -2.28, "tensor": [[-1.56, -0.92, 0.33], [-1.11, -3.59, 1.17], [0.97, 1.64, -1.71]]}, {"site": "O14", "mean": -2.3, "tensor": [[-1.72, 0.79, 0.95], [0.77, -2.48, -1.48], [0.92, -1.34, -2.69]]}, {"site": "O15", "mean": -2.57, "tensor": [[-4.55, 0.42, 1.66], [0.7, -1.13, -0.26], [2.16, -0.13, -2.02]]}, {"site": "O16", "mean": -2.43, "tensor": [[-1.7, 1.21, -1.17], [0.98, -2.85, 1.87], [-0.64, 1.58, -2.74]]}, {"site": "O17", "mean": -2.37, "tensor": [[-3.34, -0.06, -1.76], [0.06, -1.16, -0.01], [-1.5, -0.23, -2.59]]}, {"site": "O18", "mean": -2.06, "tensor": [[-1.54, -0.58, -0.79], [-0.72, -2.23, -1.39], [-0.78, -0.88, -2.4]]}, {"site": "O19", "mean": -2.38, "tensor": [[-1.61, -0.91, -1.07], [-1.01, -2.7, -1.81], [-0.99, -1.43, -2.82]]}, {"site": "O20", "mean": -2.07, "tensor": [[-2.44, 0.17, -1.33], [-0.15, -1.16, -0.26], [-1.39, -0.02, -2.61]]}, {"site": "O21", "mean": -2.59, "tensor": [[-4.55, 0.31, 1.5], [0.77, -1.32, -0.28], [1.84, -0.01, -1.9]]}, {"site": "O22", "mean": -2.08, "tensor": [[-1.59, 0.84, -0.8], [0.66, -2.22, 1.4], [-0.31, 0.92, -2.44]]}, {"site": "O23", "mean": -2.23, "tensor": [[-1.5, -0.9, 0.38], [-0.96, -3.55, 1.28], [0.67, 1.43, -1.66]]}, {"site": "O24", "mean": -2.07, "tensor": [[-1.62, 0.81, 0.78], [0.58, -2.2, -1.03], [0.8, -1.26, -2.39]]}], "infrared_active_frequencies_cm-1": [50, 55, 110, 116, 122, 133, 134, 142, 148, 149, 159, 161, 168, 177, 181, 183, 196, 199, 211, 218, 220, 234, 242, 251, 256, 262, 271, 275, 282, 288, 292, 294, 301, 310, 311, 318, 329, 334, 339, 342, 351, 354, 364, 365, 370, 379, 385, 411, 416, 419, 422, 430, 445, 451, 454, 457, 474, 525, 531, 542, 545, 548, 559, 573, 576, 583, 584, 595, 601, 622, 625, 628, 654, 660, 671, 860, 862, 876, 900, 903, 965, 988, 1008, 1010, 1016, 1043, 1065, 1073, 1078, 1088, 1091, 1095, 1111, 1112, 1120, 1129, 1171, 1224, 1255], "permittivity_that_each_adds": [0.23, 0.01, 0.02, 0.05, 0.03, 0.07, 0.03, 0.03, 0.09, 0.09, 0.08, 0.12, 0.07, 0.02, 0.18, 0.02, 0.0, 0.06, 0.07, 0.0, 0.09, 0.0, 0.08, 0.03, 0.02, 0.18, 0.09, 0.03, 0.34, 0.56, 0.43, 0.08, 0.75, 0.42, 0.03, 0.05, 0.41, 0.35, 0.19, 0.66, 0.76, 0.8, 0.02, 0.06, 0.05, 0.05, 0.03, 0.0, 0.03, 0.03, 0.01, 0.01, 0.03, 0.01, 0.01, 0.02, 0.01, 0.0, 0.01, 0.01, 0.01, 0.0, 0.01, 0.01, 0.0, 0.02, 0.01, 0.0, 0.0, 0.04, 0.03, 0.01, 0.01, 0.01, 0.01, 0.26, 0.22, 0.25, 0.0, 0.08, 0.07, 0.03, 0.18, 0.04, 0.09, 0.08, 0.05, 0.02, 0.04, 0.06, 0.03, 0.02, 0.03, 0.03, 0.02, 0.03, 0.0, 0.01, 0.0], "other_optical_frequencies_cm-1": [], "highest_polar_longitudinal_frequency_cm-1": 1268}, "ground_state": {"method": "r²SCAN+U", "program": "dft", "energy_above_hull_meV_per_atom": 1, "magnetic_order": "ferromagnetic", "kind_of_order_is_decided_in_this_method": false}, "notes_on_the_results": {"notes": ["Of the 9.87 that the ions add to the mean permittivity, 0.80 comes from the vibration at 354 cm⁻¹ (kinetic energy 68% O and 28% V). The lowest vibration that adds 0.1 or more is at 50 cm⁻¹ (90% O), and adds 0.23. The polar vibrations' mean frequency, weighted by what each adds and taken over inverse squares, is 217 cm⁻¹.", "The lowest optical vibration's kinetic energy is 90% O, and the highest one's 66% O and 34% P.", "Where the gap without exact exchange is narrow or closed, as it is here, HSE06's electronic permittivity can be far off.", "Whether it has a gap depends on its magnetic state, since it is a metal in at least one other that was tried.", "For comparison, the crystal was relaxed again and calculated wholly in PBEsol, with a U of 2.4 eV on V and 6.2 eV on W. Its volume there is 1.1% larger. Its gap on the k-mesh is then 1.09 eV. That gives a mean electronic permittivity of 4.53 and a static one of 14.8, with the lowest vibration at 47 cm⁻¹. That relaxation, and any run in PBEsol with phonons or Berry phases, count in this record's times, but not in its values.", "The remaining notes are on the crystal's structure and ground state.", "The crystal's relaxation began in space group R3 with 34 atoms in the primitive cell, and didn't keep that symmetry."]}, "run_times": {"this_property": ["r²SCAN+U finite-difference Γ-point phonons with their ground state (34 atoms, 60 k-points, spin-polarised): 2.6 h on 16 vCPUs (AMD EPYC).", "r²SCAN+U single point with Berry-phase polarisation, 205 runs (34 atoms, 5×5×5 k-mesh, spin-polarised): 59 s to 15 min each on 16 vCPUs, summing to 11 h.", "HSE06 single point (34 atoms, 3×3×3 k-mesh, spin-polarised): 52 min on 16 vCPUs (Intel Xeon).", "HSE06 DFPT permittivity and Born charges with their ground state (34 atoms, 3×3×3 k-mesh, further k-points of its own for the field's response, spin-polarised): 45 min on 32 vCPUs (Intel Xeon).", "PBEsol+U single point, 4 runs (spin-polarised): from 36 s (34 atoms, 108 k-points) to 4.0 min (68 atoms, 60 k-points) on 16 vCPUs, summing to 6.6 min.", "PBEsol+U search for the lowest filling of the orbitals (68 atoms, 4 k-points, spin-polarised, light settings): 7.2 min on 16 vCPUs (Intel Xeon).", "PBEsol+U relaxation (68 atoms, 12 k-points, spin-polarised, 8 steps): 2.4 min on 16 vCPUs (Intel Xeon).", "PBEsol+U single point with band energies, 2 runs (34 atoms, 108 k-points, spin-polarised): 2.6 min (bands at 94 k-points) and 2.6 min (bands at 120 k-points) on 16 vCPUs (Intel Xeon).", "PBEsol+U DFPT Γ-point phonons, permittivity and Born charges with their ground state (34 atoms, 60 k-points, further k-points of its own for the field's response, spin-polarised): 68 min on 16 vCPUs (Intel Xeon).", "Together these used 281 vCPU-hours."]}}